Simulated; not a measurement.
{"material": "CaBi₂ on 3C-SiC(001)", "family": "contacts to silicon carbide", "design": {"semiconductor": "3C-SiC", "face": "(001)", "contact": "CaBi2"}, "name": "CaBi₂ on 3C-SiC(001)", "semiconductor": "3C-SiC", "semiconductor_face": "(001)", "contact": "CaBi2", "contact_structure": "relaxed from COD 7226121", "contact_space_group": "Cmcm", "spin": "none, so any magnetic order is left out", "terminating_element": null, "segregated_element": null, "method": "Periodic cells of alternating semiconductor and contact, each with two interfaces and its own orientation of the contact, which takes the strain. The learned potential PET-MAD chose each cell's endings and arrangement. Our DFT code then relaxed all but the semiconductor's middle in r²SCAN (PAW, 480 eV). A barrier joins r²SCAN's Fermi level to the bulk's HSE06 band edges through the electrostatic potential in that middle, with spin–orbit coupling in the valence edge. It and the interface energy are means of the cell's two interfaces. The interface energy is against the bulk semiconductor and the strained contact, whose strain energy is the learned potential's, at the chemical potentials given, which are in the middle of any range that is left free, and against the pure element for any added atoms. That with no reservoir has each cell at the potentials that favour it least, of those that the two crystals allow. A relaxation has settled once its forces are under 0.12 eV/Å and the next step promises under 0.03 eV, or once they are under 0.35 eV/Å and two steps have gained under 0.03 eV.", "check_against_measurements": {"summary": "This method failed its comparison with measurements on such contacts. Against 8 published barriers of cleanly laid or reacted contacts on bare 6H-SiC, it was 0.39 eV off (root mean square), and 0.18 eV too high on average. Seven more, on oxygen-covered 3C-SiC, were 0.71 eV too low. Over all 15, the difference between two contacts was 0.51 eV off, which is worse than the 0.41 eV of predicting none, and had the right sign in only 12 of 23 pairs that differ by 0.2 eV or more. Most compounds, and interface energies, are unchecked. The calculated gaps are 0.11 to 0.14 eV under the measured ones in Hara's thesis (Kyoto University). So these values are this method's, and aren't known to be a real contact's.", "properties": {}}, "notes": ["with one cell, the barrier is that of the arrangement found, and another search could give a different one", "every interface is clean and at 0 K; the search lets the outer 3 to 4 Å of each crystal mix, which for a reactive metal can take up most or all of the contact, as that may be only 11 Å thick", "the search is short and can miss the lowest arrangement, and the barriers have no image lowering or band bending", "the k-mesh is shifted to leave out the zone's centre, so states at a band's very edge aren't sampled; a negative barrier means that the Fermi level lies in the band, and its size is rough", "VASP supplied the band edges' small steps from the k-mesh to the true extrema, and the spin–orbit shift"], "caution": "Some of these results are doubtful; see the notes after them.", "electron_barrier_eV": -0.17, "hole_barrier_eV": 2.39, "hse06_band_gap_eV": 2.22, "interface_energy_J_per_m2": 1.39, "interface_energy_with_no_reservoir_J_per_m2": 1.89, "values_are": "means over the cells", "cells_without_a_result": 0, "barrier_standard_error_eV": 0.27, "barrier_standard_error_is": "from the 0.27 eV by which such a contact's cells usually scatter", "chemical_potentials_against_the_elements_eV": {"Si": -0.36, "C": -0.36, "Ca": -0.93, "Bi": -0.46}, "cells": [{"contact_face": "(110)", "contact_strains_percent": [-3.1, -3.8], "area_angstrom2": 75.8, "formula": "C72Bi22Ca13Si80", "electron_barrier_eV": -0.17, "hole_barrier_eV": 2.39, "interface_energy_J_per_m2": 1.39, "rough_electron_barriers_at_the_semiconductors_upper_and_lower_faces_from_the_field_in_its_middle_eV": [-0.23, -0.12], "k_mesh": [4, 4, 1], "largest_force_eV_per_angstrom": 0.105, "relaxation_settled": true, "thickest_mixed_layer_angstrom": 0.0, "contact_atoms": 35, "contact_atoms_over_3.6_angstrom_from_the_semiconductors": 21, "structure_from_the_learned_potential": {"lattice_angstrom": [[6.157, 6.157, 0.0], [-6.157, 6.157, 0.0], [-5.114, 0.999, 36.357]], "species": ["Bi", "Bi", "Ca", "Ca", "Ca", "Ca", "Ca", "Bi", "Bi", "Bi", "Bi", "Si", "Si", "Si", "Si", "Si", "Si", "Si", "Si", "C", "C", "C", "C", "C", "C", "C", "C", "Si", "Si", "Si", "Si", "Si", "Si", "Si", "Si", "C", "C", "C", "C", "C", "C", "C", "C", "Si", "Si", "Si", "Si", "Si", "Si", "Si", "Si", "C", "C", "C", "C", "C", "C", "C", "C", "Si", "Si", "Si", "Si", "Si", "Si", "Si", "Si", "C", "C", "C", "C", "C", "C", "C", "C", "Si", "Si", "Si", "Si", "Si", "Si", "Si", "Si", "C", "C", "C", "C", "C", "C", "C", "C", "Si", "Si", "Si", "Si", "Si", "Si", "Si", "Si", "C", "C", "C", "C", "C", "C", "C", "C", "Si", "Si", "Si", "Si", "Si", "Si", "Si", "Si", "C", "C", "C", "C", "C", "C", "C", "C", "Si", "Si", "Si", "Si", "Si", "Si", "Si", "Si", "C", "C", "C", "C", "C", "C", "C", "C", "Si", "Si", "Si", "Si", "Si", "Si", "Si", "Si", "C", "C", "C", "C", "C", "C", "C", "C", "Si", "Si", "Si", "Si", "Si", "Si", "Si", "Si", "Bi", "Bi", "Bi", "Bi", "Ca", "Ca", "Ca", "Ca", "Bi", "Bi", "Bi", "Bi", "Bi", "Bi", "Ca", "Ca", "Ca", "Ca", "Bi", "Bi", "Bi", "Bi", "Bi", "Bi"], "cartesian_positions_angstrom": [[-2.151, 2.504, -15.91], [-5.186, 5.649, -15.922], [3.95, 5.33, -15.386], [0.663, 8.648, -15.378], [-3.122, 7.692, -13.7], [-0.056, 4.568, -13.65], [3.138, 7.782, -12.992], [0.024, 1.462, -12.391], [-3.174, 4.714, -12.368], [-0.018, 7.625, -12.354], [3.123, 4.558, -12.33], [-1.274, 4.625, -10.364], [1.219, 4.616, -10.347], [-4.343, 7.694, -10.327], [1.231, 10.786, -10.322], [-1.21, 10.778, -10.32], [-1.856, 7.705, -10.323], [1.816, 7.704, -10.288], [4.38, 7.701, -10.284], [-1.537, 9.24, -9.272], [-1.537, 6.165, -9.278], [1.535, 3.086, -9.276], [1.535, 6.151, -9.272], [1.535, 9.246, -9.259], [-4.622, 6.162, -9.259], [-1.536, 3.098, -9.262], [4.622, 6.15, -9.255], [3.076, 3.107, -8.176], [-3.078, 6.139, -8.174], [-0.005, 6.181, -8.171], [3.078, 6.131, -8.168], [-0.003, 9.215, -8.164], [0.002, 3.067, -8.166], [-3.077, 3.11, -8.165], [0.004, 0.028, -8.158], [-3.078, 7.701, -7.103], [3.077, 7.698, -7.103], [-0.0, 4.624, -7.096], [-0.0, 10.778, -7.096], [-0.0, 7.697, -7.075], [3.077, 4.618, -7.073], [-0.0, 1.548, -7.072], [-3.078, 4.625, -7.073], [-1.544, 7.699, -5.989], [-4.612, 7.7, -5.989], [1.543, 7.698, -5.988], [4.613, 7.699, -5.988], [-1.535, 10.776, -5.987], [-1.536, 4.621, -5.987], [1.535, 4.62, -5.987], [1.536, 10.777, -5.987], [-1.54, 3.081, -4.903], [-1.54, 6.159, -4.904], [-4.618, 6.16, -4.904], [1.539, 3.08, -4.903], [1.539, 6.159, -4.904], [1.54, 9.237, -4.903], [-1.54, 9.237, -4.903], [4.617, 6.159, -4.904], [0.0, 0.0, -3.81], [0.0, 3.079, -3.81], [-3.079, 3.079, -3.81], [-3.079, 6.157, -3.81], [3.079, 3.079, -3.81], [3.079, 6.157, -3.81], [0.0, 6.157, -3.81], [0.0, 9.236, -3.81], [0.0, 1.539, -2.721], [0.0, 4.618, -2.721], [-3.079, 4.618, -2.721], [-3.079, 7.696, -2.721], [3.079, 4.618, -2.721], [3.079, 7.696, -2.721], [0.0, 7.696, -2.721], [0.0, 10.775, -2.721], [1.539, 10.775, -1.633], [1.539, 1.539, -1.633], [4.618, 7.696, -1.633], [-1.539, 4.618, -1.633], [-1.539, 7.696, -1.633], [4.618, 4.618, -1.633], [1.539, 4.618, -1.633], [1.539, 7.696, -1.633], [-4.618, 6.157, -0.544], [1.539, 3.079, -0.544], [-1.539, 3.079, -0.544], [-1.539, 6.157, -0.544], [-1.539, 9.236, -0.544], [4.618, 6.157, -0.544], [1.539, 6.157, -0.544], [1.539, 9.236, -0.544], [-3.079, 3.079, 0.544], [-3.079, 6.157, 0.544], [0.0, 0.0, 0.544], [0.0, 3.079, 0.544], [0.0, 6.157, 0.544], [0.0, 9.236, 0.544], [3.079, 3.079, 0.544], [3.079, 6.157, 0.544], [-3.079, 4.618, 1.633], [-3.079, 7.696, 1.633], [0.0, 1.539, 1.633], [0.0, 4.618, 1.633], [0.0, 7.696, 1.633], [0.0, 10.775, 1.633], [3.079, 4.618, 1.633], [3.079, 7.696, 1.633], [4.618, 7.696, 2.721], [-1.539, 4.618, 2.721], [-4.618, 4.618, 2.721], [1.539, 1.539, 2.721], [1.539, 4.618, 2.721], [1.539, 7.696, 2.721], [-1.539, 7.696, 2.721], [4.618, 4.618, 2.721], [-1.539, 3.079, 3.81], [-1.539, 6.157, 3.81], [-4.618, 6.157, 3.81], [1.539, 3.079, 3.81], [1.539, 6.157, 3.81], [1.539, 9.236, 3.81], [-1.539, 9.236, 3.81], [4.618, 6.157, 3.81], [0.0, -0.008, 4.895], [0.0, 3.08, 4.894], [-3.078, 3.071, 4.895], [-3.078, 6.159, 4.894], [3.079, 3.072, 4.895], [3.079, 6.158, 4.895], [0.001, 6.15, 4.895], [0.0, 9.238, 4.895], [-0.002, 1.536, 5.979], [-3.08, 4.615, 5.978], [3.08, 4.615, 5.981], [0.0, 7.694, 5.981], [-3.077, 7.694, 6.005], [0.001, 4.615, 6.006], [3.076, 7.692, 6.006], [-0.001, 10.771, 6.007], [-1.564, 4.612, 7.072], [1.516, 1.534, 7.071], [-1.517, 1.533, 7.074], [-1.514, 7.691, 7.076], [1.565, 4.613, 7.076], [-4.594, 4.612, 7.074], [1.515, 7.69, 7.078], [4.594, 4.613, 7.079], [-1.54, 3.074, 8.168], [-4.618, 6.153, 8.167], [1.54, 3.073, 8.171], [-1.539, 6.152, 8.171], [4.616, 6.151, 8.179], [1.537, 9.229, 8.179], [1.541, 6.151, 8.18], [-1.538, 9.23, 8.181], [-3.082, 6.431, 9.226], [-0.002, 3.351, 9.225], [3.084, 8.952, 9.23], [-3.083, 8.937, 9.228], [-0.004, 5.858, 9.227], [0.006, 12.03, 9.23], [3.08, 6.446, 9.237], [0.001, 9.524, 9.237], [-0.005, 1.544, 11.263], [-3.09, 4.626, 11.262], [3.102, 4.603, 11.29], [0.026, 7.677, 11.29], [-3.067, 7.706, 12.339], [0.001, 4.618, 12.319], [3.086, 7.69, 12.417], [-0.003, 10.754, 12.417], [-4.566, 6.209, 14.771], [-1.462, 3.158, 14.783], [4.602, 6.147, 15.035], [1.52, 9.227, 15.037], [1.142, 5.784, 15.571], [-1.924, 8.874, 15.506], [0.893, 2.38, 16.833], [-2.244, 5.512, 16.838], [3.213, 7.838, 17.554], [0.089, 10.872, 17.583], [2.934, 4.571, 18.023], [-0.081, 7.582, 18.027], [-0.845, 3.77, 19.222], [-3.855, 6.937, 19.376], [-0.775, 0.737, 20.033], [-3.882, 3.849, 20.023]]}, "structure_relaxed_in_r2scan": {"lattice_angstrom": [[6.157, 6.157, 0.0], [-6.157, 6.157, 0.0], [-5.13, 0.985, 36.261]], "species": ["Bi", "Bi", "Ca", "Ca", "Ca", "Ca", "Ca", "Bi", "Bi", "Bi", "Bi", "Si", "Si", "Si", "Si", "Si", "Si", "Si", "Si", "C", "C", "C", "C", "C", "C", "C", "C", "Si", "Si", "Si", "Si", "Si", "Si", "Si", "Si", "C", "C", "C", "C", "C", "C", "C", "C", "Si", "Si", "Si", "Si", "Si", "Si", "Si", "Si", "C", "C", "C", "C", "C", "C", "C", "C", "Si", "Si", "Si", "Si", "Si", "Si", "Si", "Si", "C", "C", "C", "C", "C", "C", "C", "C", "Si", "Si", "Si", "Si", "Si", "Si", "Si", "Si", "C", "C", "C", "C", "C", "C", "C", "C", "Si", "Si", "Si", "Si", "Si", "Si", "Si", "Si", "C", "C", "C", "C", "C", "C", "C", "C", "Si", "Si", "Si", "Si", "Si", "Si", "Si", "Si", "C", "C", "C", "C", "C", "C", "C", "C", "Si", "Si", "Si", "Si", "Si", "Si", "Si", "Si", "C", "C", "C", "C", "C", "C", "C", "C", "Si", "Si", "Si", "Si", "Si", "Si", "Si", "Si", "C", "C", "C", "C", "C", "C", "C", "C", "Si", "Si", "Si", "Si", "Si", "Si", "Si", "Si", "Bi", "Bi", "Bi", "Bi", "Ca", "Ca", "Ca", "Ca", "Bi", "Bi", "Bi", "Bi", "Bi", "Bi", "Ca", "Ca", "Ca", "Ca", "Bi", "Bi", "Bi", "Bi", "Bi", "Bi"], "cartesian_positions_angstrom": [[-2.158, 2.502, -15.888], [-5.188, 5.631, -15.962], [4.005, 5.363, -15.435], [0.673, 8.691, -15.417], [-3.158, 7.661, -13.826], [-0.072, 4.528, -13.685], [3.122, 7.78, -13.012], [0.023, 1.455, -12.366], [-3.193, 4.72, -12.352], [-0.037, 7.599, -12.345], [3.138, 4.53, -12.323], [-1.279, 4.623, -10.363], [1.234, 4.612, -10.352], [-4.349, 7.696, -10.32], [1.241, 10.788, -10.318], [-1.221, 10.78, -10.32], [-1.848, 7.695, -10.316], [1.804, 7.702, -10.294], [4.382, 7.707, -10.287], [-1.538, 9.236, -9.261], [-1.538, 6.158, -9.261], [1.537, 3.087, -9.26], [1.536, 6.151, -9.264], [1.535, 9.241, -9.247], [-4.621, 6.163, -9.238], [-1.538, 3.094, -9.246], [4.619, 6.158, -9.245], [3.076, 3.11, -8.174], [-3.078, 6.133, -8.168], [-0.005, 6.184, -8.172], [3.076, 6.128, -8.169], [-0.004, 9.209, -8.165], [0.001, 3.062, -8.166], [-3.079, 3.109, -8.164], [0.003, 0.031, -8.157], [-3.077, 7.701, -7.094], [3.077, 7.695, -7.093], [-0.001, 4.624, -7.09], [-0.0, 10.775, -7.089], [-0.0, 7.696, -7.062], [3.08, 4.618, -7.06], [-0.002, 1.547, -7.057], [-3.078, 4.621, -7.06], [-1.545, 7.698, -5.989], [-4.611, 7.699, -5.99], [1.544, 7.697, -5.989], [4.61, 7.699, -5.988], [-1.533, 10.776, -5.987], [-1.534, 4.619, -5.988], [1.533, 4.62, -5.989], [1.534, 10.776, -5.987], [-1.54, 3.08, -4.896], [-1.54, 6.158, -4.897], [-4.618, 6.159, -4.898], [1.54, 3.081, -4.898], [1.54, 6.158, -4.898], [1.54, 9.236, -4.897], [-1.539, 9.237, -4.897], [4.618, 6.159, -4.897], [0.0, 0.0, -3.81], [0.0, 3.079, -3.81], [-3.079, 3.079, -3.81], [-3.079, 6.157, -3.81], [3.079, 3.079, -3.81], [3.079, 6.157, -3.81], [0.0, 6.157, -3.81], [0.0, 9.236, -3.81], [0.0, 1.539, -2.721], [0.0, 4.618, -2.721], [-3.079, 4.618, -2.721], [-3.079, 7.696, -2.721], [3.079, 4.618, -2.721], [3.079, 7.696, -2.721], [0.0, 7.696, -2.721], [0.0, 10.775, -2.721], [1.539, 10.775, -1.633], [1.539, 1.539, -1.633], [4.618, 7.696, -1.633], [-1.539, 4.618, -1.633], [-1.539, 7.696, -1.633], [4.618, 4.618, -1.633], [1.539, 4.618, -1.633], [1.539, 7.696, -1.633], [-4.618, 6.157, -0.544], [1.539, 3.079, -0.544], [-1.539, 3.079, -0.544], [-1.539, 6.157, -0.544], [-1.539, 9.236, -0.544], [4.618, 6.157, -0.544], [1.539, 6.157, -0.544], [1.539, 9.236, -0.544], [-3.079, 3.079, 0.544], [-3.079, 6.157, 0.544], [0.0, 0.0, 0.544], [0.0, 3.079, 0.544], [0.0, 6.157, 0.544], [0.0, 9.236, 0.544], [3.079, 3.079, 0.544], [3.079, 6.157, 0.544], [-3.079, 4.618, 1.633], [-3.079, 7.696, 1.633], [0.0, 1.539, 1.633], [0.0, 4.618, 1.633], [0.0, 7.696, 1.633], [0.0, 10.775, 1.633], [3.079, 4.618, 1.633], [3.079, 7.696, 1.633], [4.618, 7.696, 2.721], [-1.539, 4.618, 2.721], [-4.618, 4.618, 2.721], [1.539, 1.539, 2.721], [1.539, 4.618, 2.721], [1.539, 7.696, 2.721], [-1.539, 7.696, 2.721], [4.618, 4.618, 2.721], [-1.539, 3.079, 3.81], [-1.539, 6.157, 3.81], [-4.618, 6.157, 3.81], [1.539, 3.079, 3.81], [1.539, 6.157, 3.81], [1.539, 9.236, 3.81], [-1.539, 9.236, 3.81], [4.618, 6.157, 3.81], [-0.0, -0.006, 4.901], [-0.0, 3.085, 4.9], [-3.079, 3.073, 4.901], [-3.079, 6.164, 4.901], [3.079, 3.073, 4.901], [3.079, 6.162, 4.902], [-0.0, 6.152, 4.901], [-0.0, 9.241, 4.902], [-0.002, 1.54, 5.971], [-3.08, 4.618, 5.972], [3.079, 4.617, 5.975], [0.0, 7.696, 5.975], [-3.079, 7.697, 6.006], [0.001, 4.618, 6.006], [3.078, 7.696, 6.006], [-0.002, 10.774, 6.006], [-1.568, 4.619, 7.079], [1.509, 1.54, 7.079], [-1.513, 1.539, 7.081], [-1.512, 7.696, 7.082], [1.567, 4.618, 7.082], [-4.592, 4.617, 7.08], [1.513, 7.696, 7.083], [4.591, 4.616, 7.084], [-1.542, 3.08, 8.162], [-4.621, 6.157, 8.161], [1.536, 3.078, 8.167], [-1.542, 6.157, 8.167], [4.618, 6.156, 8.17], [1.54, 9.235, 8.171], [1.541, 6.156, 8.173], [-1.538, 9.234, 8.176], [-3.086, 6.43, 9.233], [-0.007, 3.351, 9.234], [3.082, 8.962, 9.241], [-3.085, 8.949, 9.235], [-0.005, 5.872, 9.233], [0.003, 12.041, 9.239], [3.082, 6.444, 9.239], [0.005, 9.523, 9.24], [-0.02, 1.551, 11.27], [-3.105, 4.636, 11.27], [3.105, 4.612, 11.266], [0.025, 7.681, 11.266], [-3.071, 7.738, 12.417], [-0.004, 4.652, 12.402], [3.088, 7.686, 12.502], [-0.012, 10.738, 12.508], [-4.513, 6.227, 14.79], [-1.404, 3.171, 14.796], [4.61, 6.136, 14.986], [1.536, 9.215, 14.985], [1.178, 5.805, 15.456], [-1.876, 8.907, 15.335], [0.931, 2.401, 16.834], [-2.207, 5.531, 16.834], [3.218, 7.841, 17.477], [0.09, 10.864, 17.495], [2.961, 4.581, 17.93], [-0.056, 7.593, 17.921], [-0.895, 3.727, 19.224], [-3.873, 6.912, 19.433], [-0.795, 0.678, 19.987], [-3.944, 3.816, 19.967]]}}], "notes_on_the_results": {"notes": ["at electron barriers under 0.02 eV the Fermi level is inside r²SCAN's own conduction band, whose electrons may hold the barrier up", "the search could add or remove atoms at the chemical potentials given, as if from a reservoir, and the interface energy includes what that gained; had the two crystals been their only source, with pure elements left over, the same cells would give 1.89 J/m², or less if those elements reacted in turn"]}, "run_times": ["structure search with the learned potential PET-MAD (187 atoms): 860 s on 16 vCPUs (AMD EPYC).", "r²SCAN relaxation in our DFT code (187 atoms): 119 s on 16 vCPUs (AMD EPYC).", "r²SCAN single point in our DFT code (187 atoms): 482 s on 16 vCPUs (AMD EPYC)."]}